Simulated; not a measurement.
{"guest": "Ir", "face": "CoAl(110)", "about": "Ir in place of Co, from the face inwards. That bears on whether it gathers at the face of a growing film of CoAl, or is buried in it. The face was cut from the crystal with a = 2.84 Å, with Al and Co outermost. It's the face that NiAl and RhAl have lowest in rev-vdW-DF2, and its surface energy is 5% above that of CoAl's own lowest, (210), at the middle of the film's range of chemical potentials. In r²SCAN+rVV10 a thinner clean slab has a lower magnetic state, which isn't used.", "method": "Plane-wave PAW DFT in VASP 6.6.1, with its usual datasets at 450 eV. rev-vdW-DF2 made the structures, from the proposals of the learned potential PET-MAD. RPBE, BEEF-vdW and r²SCAN+rVV10 are single points on those, with all lengths scaled to each one's own lattice. The face is an ideal one, in a small cell with no other defect, and energies are electronic unless they say otherwise. The slab is Al36Co36, 10.1 Å thick with its lowest 24 atoms held, in a cell of 0.68 nm² by 23.5 Å. Its k-mesh is 3×3 for structures and 4×4 shifted for energies, which are extrapolated from a Gaussian smearing of 0.2 eV, and have a dipole correction. The slab's runs have no spin, and each state was tested for a magnet from one start in rev-vdW-DF2. Against rev-vdW-DF2's, lengths are +1.3% in RPBE, +0.7% in BEEF-vdW, -0.7% in r²SCAN+rVV10. The guest is counted from solid Ir, and the atom that it replaces from ferromagnetic solid Co, which needn't be in equilibrium with this compound.", "search": "One Co atom was replaced in each of 3 of its planes. At each site, PET-MAD relaxed 32 starts up to 1.5 Å off the site, and DFT the lowest one or two that stayed within 2.4 Å of it and left the other atoms on theirs. Any structure in which whole planes of the film had slid was set aside, even if lower, since these values are for the unfaulted film. The guest may be lower between the atoms, on top of the face, or where a neighbour has filled the site, none of which is sought here, and nor is any barrier.", "known_errors": ["Our check against measurements, mostly quoted ones, had only lone atoms in pure metals, with no halogen and only two on a lattice site. It added the interstitials' zero-point energies. For the deepest H's energy against the enthalpy of solution in the bulk, in 14 cases (H), rev-vdW-DF2 was off by a mean 0.11 eV (24% of their mean size), and by 21% in the changes between them, which met our mark. The first figure is 42% in RPBE, 52% in BEEF-vdW and 23% in r²SCAN+rVV10. For the face's state against the deepest, beside the enthalpy of segregation, in 15 cases (C, S, Si and H), rev-vdW-DF2 was off by a mean 0.29 eV (23% of their mean size), and by 56% in the changes between them, which missed our mark. The first figure is 25% in RPBE, 25% in BEEF-vdW and 30% in r²SCAN+rVV10. Those on a lattice site were off by 0.70 eV (50%) and 0.75 eV (79%), against measurements that we had marked beforehand as weak.", "In random samples, the differences between a case's states and tops moved by a mean 0.01 eV (1% of their mean size) and at most 0.10 eV, in 174 cases, with two more k-points each way in rev-vdW-DF2. Lone atoms' formation energies then moved by a mean 0.01 eV (1% of their mean size) and at most 0.14 eV, in 171 cases. The Bader charges' grid wasn't tested.", "Our DFT code, a second code with its own datasets, differed on the energies between states and tops by a mean 0.02 eV (1% of their mean size) and at most 0.14 eV, in 122 cases, and in r²SCAN+rVV10 by a mean 0.02 eV (1% of their mean size) and at most 0.15 eV, in 122 cases. It didn't repeat the formation energies.", "On lattice sites, a larger slab moved those differences in rev-vdW-DF2 by a mean 0.11 eV (13% of their mean size) and at most 0.53 eV, in 18 cases, and the formation energies by a mean 0.09 eV (5% of their mean size) and at most 0.59 eV, in 20 cases.", "Between the atoms, a larger slab moved those differences in rev-vdW-DF2 by a mean 0.08 eV (4% of their mean size) and at most 0.37 eV, in 9 cases, and the formation energies by a mean 0.05 eV (4% of their mean size) and at most 0.20 eV, in 9 cases.", "With three times the starts, on the same potential, 1 of 119 states and 1 of 15 tops were new or over 0.05 eV lower."], "sites": [{"site_under_the_outermost_atoms_Å": 0.2, "the_guest_lies": "in the site", "formation_energy_eV": {"rev-vdW-DF2": -0.92, "RPBE": -1.02, "BEEF-vdW": -0.97, "r²SCAN+rVV10": -1.29, "range": "0.37 eV, 35% of their mean size", "signs": "agree"}, "energy_over_that_at_4.1_Å_eV": {"rev-vdW-DF2": -0.35, "RPBE": -0.35, "BEEF-vdW": -0.37, "r²SCAN+rVV10": -0.42, "range": "0.07 eV, 19% of their mean size", "signs": "agree"}, "in_rev-vdW-DF2": {"move_off_the_site_Å": 0.09, "height_over_the_clean_face's_outermost_atoms_Å": -0.12, "nearest_neighbours_Å": {"Al": [2.47, 2.47, 2.51, 2.51, 2.52, 2.52], "Co": [2.85, 2.86, 2.86, 2.86]}, "bader_charge_e": -2.73, "largest_move_of_a_film_atom_Å": 0.07, "it_and_its_neighbours_Å": "Ir 0.00 0.00 -0.12; Al 0.48 -1.35 -2.13; Al -0.48 1.35 -2.13; Al -1.44 -2.05 0.04; Al 1.44 2.05 0.04; Al 2.42 -0.68 0.04; Al -2.42 0.68 0.04; Co 0.95 -2.69 -0.20; Co -1.90 -0.67 -2.14; Co -0.95 2.69 -0.20; Co 1.90 0.67 -2.14"}}, {"site_under_the_outermost_atoms_Å": 2.1, "the_guest_lies": "in the site", "formation_energy_eV": {"rev-vdW-DF2": -0.59, "RPBE": -0.67, "BEEF-vdW": -0.62, "r²SCAN+rVV10": -0.88, "range": "0.29 eV, 42% of their mean size", "signs": "agree"}, "energy_over_that_at_4.1_Å_eV": {"rev-vdW-DF2": -0.02, "RPBE": 0.0, "BEEF-vdW": -0.01, "r²SCAN+rVV10": -0.01, "range": "0.02 eV, of values near zero", "signs": "too near zero to tell"}, "in_rev-vdW-DF2": {"move_off_the_site_Å": 0.03, "height_over_the_clean_face's_outermost_atoms_Å": -2.11, "nearest_neighbours_Å": {"Al": [2.5, 2.5, 2.51, 2.51, 2.51, 2.51, 2.64, 2.64], "Co": [2.8, 2.8, 2.85, 2.85, 2.85, 2.85]}, "bader_charge_e": -2.83, "largest_move_of_a_film_atom_Å": 0.1, "it_and_its_neighbours_Å": "Ir 0.00 0.00 -2.11; Al 0.48 -1.37 -4.15; Al -0.48 1.37 -4.15; Al 1.44 2.05 -2.10; Al -1.44 -2.05 -2.10; Al 2.42 -0.68 -2.10; Al -2.42 0.68 -2.10; Al 0.48 -1.36 0.09; Al -0.48 1.36 0.10; Co 1.90 0.67 -0.17; Co -1.90 -0.67 -0.17; Co -0.95 2.68 -2.12; Co 0.95 -2.68 -2.12; Co 1.90 0.67 -4.14; Co -1.90 -0.67 -4.14"}}, {"site_under_the_outermost_atoms_Å": 4.1, "the_guest_lies": "in the site", "formation_energy_eV": {"rev-vdW-DF2": -0.57, "RPBE": -0.67, "BEEF-vdW": -0.61, "r²SCAN+rVV10": -0.87, "range": "0.30 eV, 44% of their mean size", "signs": "agree"}, "in_rev-vdW-DF2": {"move_off_the_site_Å": 0.03, "height_over_the_clean_face's_outermost_atoms_Å": -4.11, "nearest_neighbours_Å": {"Al": [2.51, 2.51, 2.51, 2.51, 2.52, 2.52, 2.53, 2.53], "Co": [2.84, 2.84, 2.85, 2.85, 2.85, 2.85]}, "bader_charge_e": -3.04, "largest_move_of_a_film_atom_Å": 0.09, "it_and_its_neighbours_Å": "Ir 0.00 0.00 -4.11; Al -1.44 -2.05 -4.10; Al 1.44 2.05 -4.10; Al -2.42 0.69 -4.10; Al 2.42 -0.69 -4.10; Al -0.48 1.37 -6.17; Al 0.48 -1.37 -6.17; Al 0.48 -1.37 -2.04; Al -0.48 1.37 -2.04; Co 1.90 0.67 -2.11; Co -1.90 -0.67 -2.11; Co 0.95 -2.68 -4.12; Co -0.95 2.69 -4.12; Co -1.90 -0.67 -6.13; Co 1.90 0.67 -6.13"}}], "run_times": ["rev-vdW-DF2 single points on a crystal at several volumes in VASP, 3 runs (1 to 2 atoms): 338 to 432 s each on 16 vCPUs (AMD EPYC).", "RPBE single points on a crystal at several volumes in VASP, 3 runs (1 to 2 atoms): 24 to 76 s each on 16 vCPUs (AMD EPYC).", "BEEF-vdW single points on a crystal at several volumes in VASP, 3 runs (1 to 2 atoms): 226 to 399 s each on 16 vCPUs (AMD EPYC, Intel Xeon).", "r²SCAN+rVV10 single points on a crystal at several volumes in VASP, 3 runs (1 to 2 atoms): 80 to 214 s each on 16 vCPUs (AMD EPYC).", "a search with the learned potential PET-MAD, 4 runs (72 atoms): 40 to 66 s each on 16 vCPUs (AMD EPYC, Intel Xeon).", "rev-vdW-DF2 relaxation of a slab in VASP, with the learned potential PET-MAD choosing the steps, 5 runs (72 atoms): 583 to 1,125 s each on 16 vCPUs (AMD EPYC, Intel Xeon).", "rev-vdW-DF2 single point on a slab in VASP, with Bader's charges by critic2, 4 runs (72 atoms): 523 to 733 s each on 16 vCPUs (AMD EPYC, Intel Xeon).", "RPBE, BEEF-vdW and r²SCAN+rVV10 single points on a slab in VASP, 4 runs (72 atoms): 1,796 to 3,101 s each on 16 vCPUs (AMD EPYC, Intel Xeon).", "rev-vdW-DF2 test for spin in VASP, 4 runs (72 atoms): 2,071 to 12,704 s each on 16 vCPUs (AMD EPYC, Intel Xeon)."]}